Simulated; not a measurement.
{"formula": "Mn2Pd5Pt", "space_group": "Pbam", "property": "relaxed structure and formation energy", "method": {"name": "r²SCAN", "program": "dft", "known_error": "On magnetic metals in our tests, it missed measured formation enthalpies by 0.08 eV per atom and volumes by 2% on average. Its competing phases and elements may have used any of our builds. Put on one zero, their energies agreed within 0.13 meV per atom in nine of ten, but about one magnetic run in fifty ended in another state."}, "notes": ["A learned potential took the relaxation's first steps, and DFT finished it. No distortion of lower symmetry was looked for, except any that an order of spins or orbitals brings, so the crystal may be unstable against one.", "The values with spin–orbit coupling rest on a further run, with no atom moved and the spins started along c. All the others leave it out.", "The hull is built from a list of measured and predicted phases of these elements, in the same method. Most of those were relaxed by a learned potential and then loosely by DFT, which in a few left the potential's cell as it was.", "In our tests the cohesive energies of 22 transition metals missed by 0.4 eV per atom on average, and a compound carries its elements' errors in proportion.", "The states at the Fermi level are averaged over about 0.1 eV.", "A label such as Pd1 counts that element's sites, in the structure's order.", "The formation energy is relative to antiferromagnetic δ-Mn (lower in r²SCAN than its usual form), fcc Pd (ferromagnetic in r²SCAN, unlike the real metal; the moments lower that metal by about 10 meV per Pd atom) and fcc Pt.", "Our list of phases has no other structure of this formula, so none was compared.", "r²SCAN can give a metal moments that are too large, or that the real one lacks, and can choose the wrong order."], "values": {"formation_energy_eV_per_atom": -0.387, "energy_above_hull_meV_per_atom": 2, "cohesive_energy_eV_per_atom": 4.47, "band_gap_eV": 0.0, "states_at_fermi_level_per_eV_per_atom": 0.83, "unenhanced_sommerfeld_coefficient_mJ_per_K2_per_mol_of_atoms": 1.96, "density_g_per_cm3": 11.69, "volume_Å3_per_atom": 14.86, "magnetic_order": "ferromagnetic", "kind_of_order_is_decided_in_this_method": true, "net_moment_μB_per_formula_unit": 9.81, "formation_energy_with_spin_orbit_eV_per_atom": -0.382, "band_gap_with_spin_orbit_eV": 0.0, "states_at_fermi_level_with_spin_orbit_per_eV_per_atom": 0.85, "dimensions_of_bonding": 3, "is_polar": false, "nearest_neighbours_Å": {"Mn–Pd": 2.75, "Mn–Pt": 2.75, "Pd–Pt": 2.76}, "neighbours": {"Mn": "10 Pd (2 at 2.75, 6 at 2.76 and 2 at 2.77 Å) and 2 Pt at 2.75 Å [cuboctahedron]", "Pd1": "2 Pt at 2.76 Å, 4 Mn at 2.76 Å and 6 Pd at 2.76 Å [cuboctahedron]", "Pd2": "4 Mn (2 at 2.75 and 2 at 2.76 Å), 6 Pd at 2.76 Å and 2 Pt at 2.76 Å [cuboctahedron]", "Pd3": "1 Pt at 2.76 Å, 4 Mn (2 at 2.76 and 2 at 2.77 Å) and 7 Pd at 2.76 Å [cuboctahedron]", "Pt": "4 Mn at 2.75 Å and 8 Pd at 2.76 Å [cuboctahedron]"}, "shortest_distances_of_other_pairs_Å": {"Mn–Mn": 3.88, "Pt–Pt": 3.91}, "lowest_mixture_of_other_formulas": [{"formula": "MnPd3", "space_group": "I4/mmm", "share_of_atoms": 0.75, "formation_energy_eV_per_atom": -0.364, "structure_is_from": "the Materials Project"}, {"formula": "MnPdPt2", "space_group": "P4/mmm", "share_of_atoms": 0.25, "formation_energy_eV_per_atom": -0.466, "structure_is_from": "Alexandria"}], "energy_above_that_mixture_meV_per_atom": 2}, "structure": {"cell": {"a": 5.518, "b": 11.03, "c": 3.906}, "sites": [["Mn", "4g", 0.249, 0.3757, 0], ["Pd", "2b", 0, 0, 0.5], ["Pd", "4g", 0.2501, 0.6251, 0], ["Pd", "4h", 0.0009, 0.2502, 0.5], ["Pt", "2d", 0, 0.5, 0.5]], "relaxed_in": "r²SCAN", "before_relaxation": {"source": "a calculated one from the Alexandria database", "space_group": "Pbam", "cell": {"a": 5.561, "b": 11.119, "c": 3.915}, "sites": [["Mn", "4g", 0.2495, 0.3757, 0], ["Pd", "2b", 0, 0, 0.5], ["Pd", "4g", 0.2488, 0.6249, 0], ["Pd", "4h", 0.0023, 0.2502, 0.5], ["Pt", "2d", 0, 0.5, 0.5]]}}, "notes_on_the_results": {"notes": ["The relaxed crystal is itself among the listed phases, one from Alexandria."]}, "run_times": {"relaxation_and_ground_state": ["The learned potential PET-OMat, first guess at the structure, which DFT may not use (16 atoms): 7 s on 4 vCPUs (Intel Xeon).", "r²SCAN single point (16 atoms, 32 k-points, spin-polarised): 24 s on 4 vCPUs (Intel Xeon).", "r²SCAN single point, 20 runs (spin-polarised): from 8 s (16 atoms, 180 k-points, light settings) to 49 s (32 atoms, 210 k-points) on 16 vCPUs, summing to 8.1 min.", "r²SCAN relaxation, 5 runs (spin-polarised, 4 steps): from 28 s to 2.0 min (both of those: 16 atoms, 420 k-points) on 16 vCPUs, summing to 5.1 min.", "r²SCAN single point with band energies (16 atoms, 420 k-points, bands at 183 k-points, spin-polarised): 52 s on 16 vCPUs (AMD EPYC).", "r²SCAN single point with density of states (16 atoms, 108 k-points, 864-point k-mesh for the density of states, spin-polarised): 26 s on 16 vCPUs (AMD EPYC).", "r²SCAN+SOC single point with density of states (16 atoms, 108 k-points, 864-point k-mesh for the density of states): 3.9 min on 16 vCPUs (Intel Xeon).", "Together these used 5.0 vCPU-hours."]}}